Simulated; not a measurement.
{"formula": "In", "space_group": "I4/mmm", "property": "the elastic constants, and the bulk, shear and Young's moduli", "method": {"name": "small strains, starting from the crystal as relaxed in optB88-vdW", "program": "VASP 6.6.1", "run_in": "optB88-vdW", "as_run": ["VASP strained the relaxed crystal, in optB88-vdW."], "in_general": "The cell is strained slightly along each independent direction, its atoms are relaxed, and the elastic constants are read from the stresses, in the ground state's own method and magnetic order. The moduli are Hill's means for a dense polycrystal at 0 K. They say how a perfect crystal gives at first, and nothing of when it yields or breaks. Our DFT code, VASP or ABINIT gives the forces and stresses, and our own scripts fit the constants to them. Outside our DFT code they also relax the atoms, and they correct VASP's stress for its cutoff."}, "notes": ["VASP strained the relaxed crystal, in optB88-vdW."], "caution": "Some of these results are doubtful; see the notes after them.", "structure": {"cell": {"a": 3.313, "c": 5.024}, "sites": [["In", "2a", 0, 0, 0]], "relaxed_in": "optB88-vdW", "starting_structure": "a measured one from the Crystallography Open Database"}, "values": {"bulk_modulus_in_GPa": 35, "shear_modulus_in_GPa": 5, "Young's_modulus_in_GPa": 13}, "notes_on_the_results": {"notes": ["Elastic constants in GPa (atoms relaxed under strains of about 2%, x along a and y in the plane of a and b): C₁₁ = 47.0, C₁₂ = 25.0, C₁₃ = 34.1, C₃₃ = 37.9, C₄₄ = 4.8, C₆₆ = 3.7.", "A polycrystal, by Hill's mean: bulk modulus 35.3 GPa, shear modulus 4.5 GPa, Young's modulus 13.1 GPa, Poisson's ratio 0.44. The crystal is so anisotropic that the mean is only a rough guide, since Reuss's and Voigt's bounds put the shear modulus between 3.8 and 5.3 GPa."]}, "run_times": {"this_calculation": ["The learned potential PET-OMat, finite-difference Hessian to precondition DFT's relaxation, 4 runs (1 atom): 1 s each on 4 vCPUs (AMD EPYC), summing to 4 s.", "VASP, optB88-vdW relaxation in a fixed cell for the elastic constants, 4 runs (1 atom, 25×25×25 k-mesh, 1 step): 71 s to 2.8 min each on 16 vCPUs, summing to 7.8 min.", "Together these used 2.1 vCPU-hours."]}}